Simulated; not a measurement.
{"formula": "Ti2PdIn", "space_group": "P2_1/m", "property": "Bader charges", "method": {"name": "r²SCAN, with Bader's analysis of the density", "program": "our DFT code", "known_error": "In our tests on over 100 crystals, our DFT code's and VASP's mean charges of an element differed by 0.01 e in the median, and by about 0.3 e at most, in perchlorates, where our DFT code's match a calculation with all the electrons."}, "notes": ["A Bader charge is not an oxidation state: in a salt it's usually smaller, and in an alloy it also counts how the atoms share the space.", "Our own script averages the atoms' charges, and gives any maximum of the density on a bond between two like atoms of a non-metal or metalloid to those atoms.", "Electrons between the atoms, as in an electride, count as an atom's unless the density has a maximum there.", "The remaining notes are on the crystal's structure and ground state.", "r²SCAN can give a metal moments that are too large, or that the real one lacks, and can choose the wrong order."], "caution": "The crystal's structure or ground state is in some doubt; see the notes after the results.", "structure": {"cell": {"a": 5.144, "b": 4.648, "c": 5.798, "beta": 91.16}, "sites": [["Ti", "2e", 0.1552, 0.25, 0.4939], ["Ti", "2e", 0.1585, 0.25, 0.9877], ["Pd", "2e", 0.6636, 0.25, 0.2483], ["In", "2e", 0.6513, 0.25, 0.748]], "relaxed_in": "r²SCAN", "starting_structure": "a calculated one from the Alexandria database"}, "values": {"mean_charges_e": {"Ti": 1.02, "Pd": -1.44, "In": -0.6}, "mean_basin_volumes_Å3": {"Ti": 12.6, "Pd": 22.5, "In": 21.6}}, "ground_state": {"method": "r²SCAN", "program": "our DFT code", "energy_above_hull_meV_per_atom": 0, "magnetic_order": "antiferromagnetic", "kind_of_order_is_decided_in_this_method": false}, "notes_on_the_results": {"notes": ["The remaining notes are on the crystal's structure and ground state.", "The magnetic order is undecided, since the lowest states are too close to rank with confidence."]}, "run_times": {"this_property": ["Our DFT code, r²SCAN single point with Bader charges (16 atoms, 360 k-points, spin-polarised): 53 s on 16 vCPUs (AMD EPYC)."]}}